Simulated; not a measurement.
{"formula": "Li2MnSiO4", "space_group": "Pmn2_1", "property": "infrared spectrum", "method": {"name": "r²SCAN+U (U = 1.7 eV on Mn), from the harmonic vibrations at Γ and the Born charges, with those charges from Berry phases, and with the electronic permittivity in HSE06", "program": "dft", "known_error": "In our tests of r²SCAN on 200 measured infrared and Raman lines of 41 crystals, half of the frequencies were within 1.6% and nine in ten within 7%, soft ones worst, but no intensity was compared with a measurement; none of those tests was on a magnet."}, "notes": ["In our tests HSE06's electronic permittivity was 5% below the measured one in MnO, and 7 to 25% below PBEsol+U's in four oxides.", "By symmetry, the optical modes are 10A2, seen in Raman spectra alone; and 13A1 + 9B1 + 13B2, seen in both Raman and infrared spectra.", "Only a few kinds of bond are examined in naming a mode's motion, so it may also stretch others.", "The magnetic order has less symmetry than the atoms, and the modes are averaged over its domains, so any splitting that it causes is left out.", "The lines are at their harmonic, transverse frequencies. Stability away from Γ wasn't calculated. Intensities are areas, averaged over directions and for a mole of the formula as it's written. A relative one has the largest as 100, and is null where symmetry forbids the line. Brackets give the direction of the field that is absorbed. Only the main shares of the kinetic energy are given.", "The remaining notes are on the crystal's structure and ground state.", "In our tests on oxides of divalent Mn or Ni, the gap in r²SCAN with a U was mostly too narrow, by up to 1.8 eV.", "r²SCAN+U can choose the wrong magnetic order, or give one to a crystal that really has none."], "structure": {"cell": {"a": 6.312, "b": 5.343, "c": 4.968}, "sites": [["Li", "4b", 0.2492, 0.1691, 0], ["Mn", "2a", 0, 0.3297, 0.4971], ["Si", "2a", 0, 0.6793, 0.0071], ["O", "2a", 0, 0.3839, 0.913], ["O", "2a", 0, 0.6875, 0.3365], ["O", "4b", 0.2118, 0.8212, 0.8932]], "relaxed_in": "r²SCAN+U (U = 1.7 eV on Mn)", "starting_structure": "a measured one from the Crystallography Open Database"}, "values": {"infrared_active_lines": 35, "strongest_line_cm-1": 882, "its_intensity_km_per_mol": 876, "total_intensity_km_per_mol": 4485, "highest_polar_longitudinal_frequency_cm-1": 1002, "lines": [{"frequency_cm-1": 112, "symmetry": "A2", "relative_intensity": null, "raman_active": true, "kinetic_energy": "Mn 65%, O 26%"}, {"frequency_cm-1": 135, "symmetry": "A1 (∥ c)", "relative_intensity": 0, "raman_active": true, "kinetic_energy": "Mn 80%, O 17%"}, {"frequency_cm-1": 151, "symmetry": "B2 (∥ b)", "relative_intensity": 0, "raman_active": true, "kinetic_energy": "Mn 81%"}, {"frequency_cm-1": 193, "symmetry": "A2", "relative_intensity": null, "raman_active": true, "kinetic_energy": "O 81%, Li 19%", "motion": "turns SiO₄ groups"}, {"frequency_cm-1": 201, "symmetry": "A1 (∥ c)", "relative_intensity": 1, "raman_active": true, "kinetic_energy": "O 55%, Si 29%", "motion": "shifts SiO₄ groups"}, {"frequency_cm-1": 201, "symmetry": "B1 (∥ a)", "relative_intensity": 5, "raman_active": true, "kinetic_energy": "O 52%, Mn 37%"}, {"frequency_cm-1": 202, "symmetry": "B2 (∥ b)", "relative_intensity": 4, "raman_active": true, "kinetic_energy": "O 42%, Mn 40%, Si 15%"}, {"frequency_cm-1": 234, "symmetry": "A1 (∥ c)", "relative_intensity": 13, "raman_active": true, "kinetic_energy": "Mn 55%, O 25%, Si 16%"}, {"frequency_cm-1": 253, "symmetry": "B2 (∥ b)", "relative_intensity": 2, "raman_active": true, "kinetic_energy": "O 42%, Si 27%, Mn 24%", "motion": "shifts SiO₄ groups"}, {"frequency_cm-1": 268, "symmetry": "A2", "relative_intensity": null, "raman_active": true, "kinetic_energy": "O 69%, Si 27%", "motion": "shifts SiO₄ groups"}, {"frequency_cm-1": 303, "symmetry": "B1 (∥ a)", "relative_intensity": 0, "raman_active": true, "kinetic_energy": "O 86%", "motion": "turns SiO₄ groups"}, {"frequency_cm-1": 329, "symmetry": "A2", "relative_intensity": null, "raman_active": true, "kinetic_energy": "O 57%, Li 42%"}, {"frequency_cm-1": 341, "symmetry": "B2 (∥ b)", "relative_intensity": 3, "raman_active": true, "kinetic_energy": "O 82%", "motion": "turns SiO₄ groups"}, {"frequency_cm-1": 352, "symmetry": "A1 (∥ c)", "relative_intensity": 0, "raman_active": true, "kinetic_energy": "O 78%", "motion": "turns SiO₄ groups"}, {"frequency_cm-1": 368, "symmetry": "B1 (∥ a)", "relative_intensity": 3, "raman_active": true, "kinetic_energy": "O 60%, Li 35%"}, {"frequency_cm-1": 391, "symmetry": "A2", "relative_intensity": null, "raman_active": true, "kinetic_energy": "Li 82%, O 18%"}, {"frequency_cm-1": 400, "symmetry": "B1 (∥ a)", "relative_intensity": 6, "raman_active": true, "kinetic_energy": "O 75%, Mn 18%", "motion": "stretches Mn–O"}, {"frequency_cm-1": 406, "symmetry": "A2", "relative_intensity": null, "raman_active": true, "kinetic_energy": "O 67%, Mn 27%", "motion": "stretches Mn–O"}, {"frequency_cm-1": 412, "symmetry": "A1 (∥ c)", "relative_intensity": 33, "raman_active": true, "kinetic_energy": "Li 86%"}, {"frequency_cm-1": 413, "symmetry": "B1 (∥ a)", "relative_intensity": 37, "raman_active": true, "kinetic_energy": "Li 64%, O 25%"}, {"frequency_cm-1": 425, "symmetry": "B1 (∥ a)", "relative_intensity": 0, "raman_active": true, "kinetic_energy": "Li 74%, O 16%"}, {"frequency_cm-1": 429, "symmetry": "B2 (∥ b)", "relative_intensity": 0, "raman_active": true, "kinetic_energy": "Li 66%, O 30%"}, {"frequency_cm-1": 435, "symmetry": "B2 (∥ b)", "relative_intensity": 9, "raman_active": true, "kinetic_energy": "Li 56%, O 41%"}, {"frequency_cm-1": 442, "symmetry": "A1 (∥ c)", "relative_intensity": 25, "raman_active": true, "kinetic_energy": "O 77%, Li 18%", "motion": "bends SiO₄ groups"}, {"frequency_cm-1": 451, "symmetry": "A2", "relative_intensity": null, "raman_active": true, "kinetic_energy": "Li 66%, O 28%"}, {"frequency_cm-1": 456, "symmetry": "A1 (∥ c)", "relative_intensity": 7, "raman_active": true, "kinetic_energy": "Li 84%"}, {"frequency_cm-1": 458, "symmetry": "A2", "relative_intensity": null, "raman_active": true, "kinetic_energy": "Li 68%, O 32%"}, {"frequency_cm-1": 480, "symmetry": "A1 (∥ c)", "relative_intensity": 1, "raman_active": true, "kinetic_energy": "Li 65%, O 35%"}, {"frequency_cm-1": 487, "symmetry": "B1 (∥ a)", "relative_intensity": 13, "raman_active": true, "kinetic_energy": "Li 63%, O 37%"}, {"frequency_cm-1": 490, "symmetry": "B2 (∥ b)", "relative_intensity": 61, "raman_active": true, "kinetic_energy": "Li 77%, O 23%"}, {"frequency_cm-1": 511, "symmetry": "B1 (∥ a)", "relative_intensity": 22, "raman_active": true, "kinetic_energy": "O 54%, Li 28%, Si 17%", "motion": "bends SiO₄ groups"}, {"frequency_cm-1": 514, "symmetry": "B2 (∥ b)", "relative_intensity": 0, "raman_active": true, "kinetic_energy": "O 51%, Li 47%"}, {"frequency_cm-1": 517, "symmetry": "A1 (∥ c)", "relative_intensity": 15, "raman_active": true, "kinetic_energy": "O 66%, Si 24%", "motion": "bends SiO₄ groups"}, {"frequency_cm-1": 530, "symmetry": "B2 (∥ b)", "relative_intensity": 12, "raman_active": true, "kinetic_energy": "O 63%, Si 20%", "motion": "bends SiO₄ groups"}, {"frequency_cm-1": 544, "symmetry": "A2", "relative_intensity": null, "raman_active": true, "kinetic_energy": "O 70%, Li 17%", "motion": "bends SiO₄ groups"}, {"frequency_cm-1": 573, "symmetry": "B2 (∥ b)", "relative_intensity": 3, "raman_active": true, "kinetic_energy": "O 64%, Si 20%, Li 15%", "motion": "bends SiO₄ groups"}, {"frequency_cm-1": 586, "symmetry": "A1 (∥ c)", "relative_intensity": 1, "raman_active": true, "kinetic_energy": "O 70%, Li 16%", "motion": "bends SiO₄ groups"}, {"frequency_cm-1": 820, "symmetry": "A1 (∥ c)", "relative_intensity": 0, "raman_active": true, "kinetic_energy": "O 98%", "motion": "stretches Si–O symmetrically"}, {"frequency_cm-1": 830, "symmetry": "B2 (∥ b)", "relative_intensity": 3, "raman_active": true, "kinetic_energy": "O 95%", "motion": "stretches Si–O symmetrically"}, {"frequency_cm-1": 867, "symmetry": "A1 (∥ c)", "relative_intensity": 33, "raman_active": true, "kinetic_energy": "O 58%, Si 42%", "motion": "stretches Si–O antisymmetrically"}, {"frequency_cm-1": 882, "symmetry": "B1 (∥ a)", "relative_intensity": 100, "raman_active": true, "kinetic_energy": "O 56%, Si 44%", "motion": "stretches Si–O antisymmetrically"}, {"frequency_cm-1": 884, "symmetry": "B2 (∥ b)", "relative_intensity": 24, "raman_active": true, "kinetic_energy": "O 56%, Si 43%", "motion": "stretches Si–O antisymmetrically"}, {"frequency_cm-1": 886, "symmetry": "A1 (∥ c)", "relative_intensity": 46, "raman_active": true, "kinetic_energy": "O 57%, Si 43%", "motion": "stretches Si–O antisymmetrically"}, {"frequency_cm-1": 911, "symmetry": "A2", "relative_intensity": null, "raman_active": true, "kinetic_energy": "O 54%, Si 46%", "motion": "stretches Si–O antisymmetrically"}, {"frequency_cm-1": 922, "symmetry": "B2 (∥ b)", "relative_intensity": 29, "raman_active": true, "kinetic_energy": "O 59%, Si 40%", "motion": "stretches Si–O antisymmetrically"}]}, "ground_state": {"method": "r²SCAN+U", "program": "dft", "energy_above_hull_meV_per_atom": 0, "magnetic_order": "antiferromagnetic"}, "notes_on_the_results": {"notes": ["The Born charges, as means over directions and each element's atoms, are 1.04 for Li, 2.11 for Mn, 2.93 for Si and −1.78 for O. A line's dipole needn't follow from the mean Born charges, since their principal values run from −2.39 to −1.38 for O."]}, "run_times": {"this_property": ["r²SCAN+U finite-difference Γ-point phonons with their ground state (32 atoms, 32 k-points, spin-polarised): 7.5 min on 16 vCPUs (Intel Xeon).", "r²SCAN+U single point with Berry-phase polarisation, 49 runs (32 atoms, 4×4×4 k-mesh, spin-polarised): 14 to 60 s each on 16 vCPUs, summing to 25 min.", "HSE06 single point (32 atoms, 2×2×2 k-mesh, spin-polarised): 32 s on 16 vCPUs (Intel Xeon).", "HSE06 DFPT permittivity and Born charges with their ground state (32 atoms, 2×2×2 k-mesh, further k-points of its own for the field's response, spin-polarised): 8.1 min on 16 vCPUs (Intel Xeon).", "Together these used 11 vCPU-hours."]}}